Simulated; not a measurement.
{"formula": "Sc2ZnSi2", "space_group": "C2/m", "property": "orbital make-up of the electronic states", "method": {"name": "r²SCAN, with Löwdin's projections of the states", "program": "our DFT code", "known_error": "In our tests on 61 crystals, our DFT code and VASP agreed within 0.05 eV on a centre and 1 point on a share nine times in ten, but another choice of orbitals often changes a share by 10 to 60% of itself, and typically moves a centre by 0.1 eV, or by 0.3 for an early metal's d and 0.7 for a metal's p."}, "notes": ["Our DFT code projects the states on free atoms' orbitals, made orthogonal by Löwdin's method, and our own script averages over energy, so counts and shares are approximate.", "A shell's centre is the mean energy of the middle 80% of its filled states, over all its element's atoms, and its marks are the means around their 10% and 90% points. Its count includes its share of the bonds, so a formally empty shell has one too.", "In our tests against measurement (in arXiv:1505.05245 and arXiv:2007.11150), r²SCAN put the d states of Zn and Cd 1.6 to 3.2 eV too high.", "Energies are from the Fermi level, and states are counted down to −17 eV. A shell may have gaps between its marks, so its centre is a mean and needn't be a level. Weight in a distant band can pull a mark far out, and the centre too.", "Densities of states are of both spins, and are converged to about 5%, except beside narrow peaks and in dips. Those at the Fermi level are averaged over about 0.1 eV, so beside a steep edge they take in its tail.", "The rest of the states lies in shells that aren't named, such as most elements' outer s, or in no orbital, as between the atoms. Most metals' empty p shells aren't projected on, so their neighbours' counts and shares take in part of that weight.", "The d shell of Sc is wide enough to take in part of the neighbours' states, so its weight in the filled states and at the Fermi level can be too high."], "caution": "The crystal's structure or ground state is in some doubt; see the notes after the results.", "structure": {"cell": {"a": 10.073, "b": 4.006, "c": 9.531, "beta": 116.96}, "sites": [["Sc", "4i", 0.0039, 0, 0.1784], ["Sc", "4i", 0.1853, 0, 0.602], ["Zn", "4i", 0.2873, 0, 0.1568], ["Si", "4i", 0.3649, 0, 0.9314], ["Si", "4i", 0.4669, 0, 0.6062]], "relaxed_in": "r²SCAN", "starting_structure": "a calculated one, made by putting other elements into a structure from the Materials Project or the Crystallography Open Database and relaxing it with the learned potential PET-OMat"}, "values": {"filled_shells": {"Sc 3d": {"electrons_per_atom": 2.0, "centre_eV": -1.92, "lower_mark_eV": -6.3, "upper_mark_eV": -0.2}, "Zn 3d": {"electrons_per_atom": 9.9, "centre_eV": -8.05, "lower_mark_eV": -8.4, "upper_mark_eV": -7.6}, "Si 3p": {"electrons_per_atom": 3.4, "centre_eV": -3.38, "lower_mark_eV": -7.1, "upper_mark_eV": -1.3}}, "states_at_the_fermi_level_per_eV_per_atom": 0.5, "mean_states_per_eV_per_atom_in_ranges_from_the_fermi_level": {"−1.5 to 0 eV": 0.42, "−0.3 to 0 eV": 0.48, "0 to 0.3 eV": 0.55, "0 to 1.5 eV": 0.46}, "shares_at_the_fermi_level_percent": {"Sc 3d": 68, "Si 3p": 16, "Zn 3d": 1, "the rest": 15}, "states_at_the_fermi_level_per_eV_per_atom_of_its_element": {"Sc 3d": 0.85, "Zn 3d": 0.019, "Si 3p": 0.2}}, "ground_state": {"method": "r²SCAN", "program": "our DFT code", "energy_above_hull_meV_per_atom": 40, "magnetic_order": "none"}, "notes_on_the_results": {"notes": ["Within 1.5 eV of the Fermi level the density of states, per eV and atom and averaged over about 0.1 eV, is highest (0.65) at the upper end of that range. Within 1.5 eV of the Fermi level it is lowest (0.26) at −1.10 eV.", "The remaining notes are on the crystal's structure and ground state.", "Another structure of this formula, one from OQMD in space group P4/mbm, lies 35 meV per atom below the crystal."]}, "run_times": {"this_property": ["Our DFT code, r²SCAN single point with density of states (10 atoms, 10×10×10 k-mesh, 18×18×18 k-mesh for the density of states): 79 s on 16 vCPUs (AMD EPYC)."]}}